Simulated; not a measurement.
{"formula": "BaSr3Pd2", "space_group": "C2/m", "property": "electric field gradients and quadrupole couplings", "method": {"name": "r²SCAN+rVV10", "program": "our DFT code", "known_error": "In our tests on 74 crystals, 83 quadrupole couplings of various elements lay typically 10% from the measured ones, and within 25% four times in five, though small ones can be far off."}, "notes": ["The gradients are for atoms at rest. Vzz is the tensor's principal value of largest size. A coupling is the size of eQVzz/h, for the isotope's tabulated quadrupole moment Q (Stone, IAEA, INDC(NDS)-0833, 2021). A site's number counts its element's sites in the structure's order."], "caution": "Some of these results are doubtful; see the notes after them.", "values": {"sites": {"Ba": {"Vzz_1e21_V_per_m2": -5.18, "asymmetry": 0.57, "Vzz_axis": "towards a neighbouring Pd", "isotope": "137Ba", "quadrupole_coupling_size_MHz": 29.5, "highest_NQR_line_MHz": 15.6}, "Sr1": {"Vzz_1e21_V_per_m2": -3.31, "asymmetry": 0.63, "isotope": "87Sr", "quadrupole_coupling_size_MHz": 24.4, "highest_NQR_line_MHz": 3.94}, "Sr2": {"Vzz_1e21_V_per_m2": 5.43, "asymmetry": 0.78, "isotope": "87Sr", "quadrupole_coupling_size_MHz": 40.1, "highest_NQR_line_MHz": 6.33}, "Sr3": {"Vzz_1e21_V_per_m2": 5.34, "asymmetry": 0.68, "isotope": "87Sr", "quadrupole_coupling_size_MHz": 39.4, "highest_NQR_line_MHz": 6.31}, "Pd1": {"Vzz_1e21_V_per_m2": 6.88, "asymmetry": 0.08, "isotope": "105Pd", "quadrupole_coupling_size_MHz": 110, "highest_NQR_line_MHz": 32.9}, "Pd2": {"Vzz_1e21_V_per_m2": 8.06, "asymmetry": 0.39, "isotope": "105Pd", "quadrupole_coupling_size_MHz": 129, "highest_NQR_line_MHz": 37.5}}}, "structure": {"cell": {"a": 18.367, "b": 4.506, "c": 12.97, "beta": 122.59}, "sites": [["Ba", "4i", 0.1586, 0, 0.2498], ["Sr", "4i", 0.1624, 0, 0.7554], ["Sr", "4i", 0.4031, 0, 0.0569], ["Sr", "4i", 0.404, 0, 0.5489], ["Pd", "4i", 0.2322, 0, 0.0533], ["Pd", "4i", 0.233, 0, 0.557]], "relaxed_in": "r²SCAN+rVV10", "starting_structure": "a calculated one from the Alexandria database"}, "ground_state": {"method": "r²SCAN+rVV10", "program": "our DFT code", "energy_above_hull_meV_per_atom": 22, "magnetic_order": "none"}, "notes_on_the_results": {"notes": ["The gradient at Pd1 and Pd2 is what is left of large parts that cancel. In our repeats of gradients over 0.3 × 10²¹ V/m² that passed our other checks, our DFT code's and VASP's sizes differed by over a quarter at 3 of 36 sites of Pd and 12 of 55 of Pt.", "At Sr1, Sr2, Sr3, Pd1 and Pd2, a coarser mesh of k-points may change the gradient by up to a quarter, or by 0.04 × 10²¹ V/m² where it is small."]}, "run_times": {"this_property": ["Our DFT code, r²SCAN+rVV10 single point with electric field gradients, 2 runs (12 atoms): 23 s (216 k-points) and 42 s (432 k-points) on 16 vCPUs (Intel Xeon)."]}}